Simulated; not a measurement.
{"series": "Mn on Hf's site in different crystals", "what_changes": "the host, in order of its band gap", "about": "These values are gathered from the members' own records, and the series may have further members that aren't given here. A pair of members is compared in the methods that have both. The methods disagree on it if two put it in opposite orders, each by more than any stated margin, and it's otherwise too close to tell if one is within that margin. Signs are counted likewise. A percentage is null where the mean size is within the margin. Agreement between methods doesn't show that they're right.", "quantities": [{"quantity": "the donor level, at which it stops being positive, in eV below the conduction-band bottom", "methods_and_checks": ["Each member is one guest atom in a supercell at one k-point, corrected for the cell's size, and usually by a larger cell in r²SCAN, which in narrow gaps has four. With VASP its structures were searched for in PBEsol and relaxed in r²SCAN, with rVV10 where that is named. The hybrids HSE06 and DD-RSH-CAM, in our DFT code, start mainly from those and from each other's, and r²SCAN's levels are set against HSE06's band edges, so the three aren't independent. Spin–orbit coupling is left out. Where an element has several sites, members may be on different ones. A value that isn't settled is left out, and the members' own records have further doubts. On 104 measured levels r²SCAN was 14% of the gap off on average, which passed our mark. It missed on 3d metals on a site and in Ge. On 105 measured levels HSE06 was 13% of the gap off on average, which passed our mark. It missed on 3d metals on a site, on interstitials and in Ge. On 98 measured levels DD-RSH-CAM was 16% of the gap off on average, which passed our mark. It missed on 3d metals on a site, on interstitials, in Ge, on single acceptors, on interstitial hydrogen and on 3d metals. The tests of the method as it's run here weren't blind: the calculation, and our rules for which values count, were refined after results on those cases had been seen, though nothing was fitted to them. In earlier blind tests against measurement, all three passed our mark on hydrogen and missed it on single donors, and r²SCAN passed it on 3d metals and missed it on single acceptors. A level in the gap is never negative, so the tally of signs says nothing here."], "members": [{"member": "HfS2 (P-3m1)", "note": "None is counted, though there may be one, in r²SCAN+rVV10. It isn't settled in HSE06 and DD-RSH-CAM."}, {"member": "HfZrO4 (P-1)", "note": "It is (+2/0) in each method. It has no larger supercell. It was also given starting structures that our other runs suggested, which other members may have lacked.", "r²SCAN": 4.61, "HSE06": 4.53, "DD-RSH-CAM": 4.88}, {"member": "HfZrO4 (P2_1)", "note": "It has no larger supercell.", "r²SCAN": 4.82, "HSE06": 4.85, "DD-RSH-CAM": 4.96}, {"member": "HfO2 (P2_1/c)", "note": "It isn't settled in HSE06 and DD-RSH-CAM.", "r²SCAN": 5.08}, {"member": "HfO2 (Pca2_1)", "note": "It isn't settled in HSE06 and DD-RSH-CAM.", "r²SCAN": 5.27}], "agreement": {"margin": 0.05, "all methods": {"on_each_member's_sign": {"agree": 2, "disagree": 0}, "on_each_pair's_order": {"agree": 1, "disagree": 0}}, "HSE06 against r²SCAN": {"on_each_member's_sign": {"agree": 2, "disagree": 0}, "on_each_pair's_order": {"agree": 1, "disagree": 0}, "mean_difference": -0.025, "mean_absolute_difference_as_percent_of_the_mean_size": 1.2, "mean_absolute_difference_in_changes_between_members_as_percent_of_their_mean_size": 52.4}, "DD-RSH-CAM against r²SCAN": {"on_each_member's_sign": {"agree": 2, "disagree": 0}, "on_each_pair's_order": {"agree": 1, "disagree": 0}, "mean_difference": 0.205, "mean_absolute_difference_as_percent_of_the_mean_size": 4.3, "mean_absolute_difference_in_changes_between_members_as_percent_of_their_mean_size": 61.9}}}, {"quantity": "the acceptor level, at which it turns negative, in eV above the valence-band top", "methods_and_checks": ["Each member is one guest atom in a supercell at one k-point, corrected for the cell's size, and usually by a larger cell in r²SCAN, which in narrow gaps has four. With VASP its structures were searched for in PBEsol and relaxed in r²SCAN, with rVV10 where that is named. The hybrids HSE06 and DD-RSH-CAM, in our DFT code, start mainly from those and from each other's, and r²SCAN's levels are set against HSE06's band edges, so the three aren't independent. Spin–orbit coupling is left out. Where an element has several sites, members may be on different ones. A value that isn't settled is left out, and the members' own records have further doubts. On 104 measured levels r²SCAN was 14% of the gap off on average, which passed our mark. It missed on 3d metals on a site and in Ge. On 105 measured levels HSE06 was 13% of the gap off on average, which passed our mark. It missed on 3d metals on a site, on interstitials and in Ge. On 98 measured levels DD-RSH-CAM was 16% of the gap off on average, which passed our mark. It missed on 3d metals on a site, on interstitials, in Ge, on single acceptors, on interstitial hydrogen and on 3d metals. The tests of the method as it's run here weren't blind: the calculation, and our rules for which values count, were refined after results on those cases had been seen, though nothing was fitted to them. In earlier blind tests against measurement, all three passed our mark on hydrogen and missed it on single donors, and r²SCAN passed it on 3d metals and missed it on single acceptors. A level in the gap is never negative, so the tally of signs says nothing here."], "members": [{"member": "HfS2 (P-3m1)", "note": "It isn't settled in DD-RSH-CAM.", "r²SCAN+rVV10": 1.05, "HSE06": 0.78}, {"member": "HfZrO4 (P-1)", "note": "It has no larger supercell. It was also given starting structures that our other runs suggested, which other members may have lacked.", "r²SCAN": 2.37, "HSE06": 1.88, "DD-RSH-CAM": 1.77}, {"member": "HfZrO4 (P2_1)", "note": "It has no larger supercell.", "r²SCAN": 2.25, "HSE06": 1.79, "DD-RSH-CAM": 1.77}, {"member": "HfO2 (P2_1/c)", "note": "It isn't settled in HSE06 and DD-RSH-CAM.", "r²SCAN": 2.32}, {"member": "HfO2 (Pca2_1)", "note": "It isn't settled in HSE06 and DD-RSH-CAM.", "r²SCAN": 2.22}, {"member": "HfSiO4 (I4_1/amd)", "note": "It isn't settled in HSE06 and DD-RSH-CAM.", "r²SCAN": 1.8}], "agreement": {"margin": 0.05, "all methods": {"on_each_member's_sign": {"agree": 3, "disagree": 0}, "on_each_pair's_order": {"agree": 0, "disagree": 0, "too_close_to_tell": 1}}, "HSE06 against r²SCAN": {"on_each_member's_sign": {"agree": 2, "disagree": 0}, "on_each_pair's_order": {"agree": 1, "disagree": 0}, "mean_difference": -0.475, "mean_absolute_difference_as_percent_of_the_mean_size": 20.6, "mean_absolute_difference_in_changes_between_members_as_percent_of_their_mean_size": 25.0}, "DD-RSH-CAM against r²SCAN": {"on_each_member's_sign": {"agree": 2, "disagree": 0}, "on_each_pair's_order": {"agree": 0, "disagree": 0, "too_close_to_tell": 1}, "mean_difference": -0.54, "mean_absolute_difference_as_percent_of_the_mean_size": 23.4, "mean_absolute_difference_in_changes_between_members_as_percent_of_their_mean_size": 100.0}}}, {"quantity": "formation energy from the elements at 0 K, with the Fermi level in mid-gap, in eV", "methods_and_checks": ["The guest comes from its element at 0 K, and any atom that it replaces returns to its own, so no compound limits their chemical potentials. The Fermi level is in the middle of HSE06's gap, and each method has its own lowest charge there. The elements have r²SCAN's structures and magnetic orders in each method, but for weak moments and moves worth under 0.05 eV, and any change that r²SCAN found in a larger supercell is added in each. Unless it's noted otherwise, the r²SCAN and rev-vdW-DF2 values are VASP's, shifted by our DFT code's difference from it on single points in r²SCAN. The HSE06 value comes from the same code and supercells as its levels, with no dispersion forces. The rev-vdW-DF2 value comes from single points in VASP on r²SCAN's structures and spins, at each charge within 0.5 eV of the lowest in r²SCAN. HSE06's and rev-vdW-DF2's formation energies haven't been checked against measurements."], "members": [{"member": "HfS2 (P-3m1)", "r²SCAN+rVV10": 3.46, "rev-vdW-DF2": 3.4}, {"member": "HfZrO4 (P-1)", "note": "HSE06's value rests on elemental Hf and Mn, and a hybrid is poorly suited to a magnetic metal. The shift of VASP's values is 0.26 eV downwards. It has no larger supercell. It was also given starting structures that our other runs suggested, which other members may have lacked.", "r²SCAN": 6.19, "HSE06": 5.88, "rev-vdW-DF2": 6.43}, {"member": "HfZrO4 (P2_1)", "note": "The charge in mid-gap is −1 in r²SCAN, −2 in HSE06, −1 in rev-vdW-DF2. HSE06's value rests on elemental Hf and Mn, and a hybrid is poorly suited to a magnetic metal. The shift of VASP's values is 0.26 eV downwards. It has no larger supercell.", "r²SCAN": 5.88, "HSE06": 5.45, "rev-vdW-DF2": 6.1}, {"member": "HfO2 (P2_1/c)", "note": "The shift of VASP's values is 0.26 eV downwards.", "r²SCAN": 6.07, "rev-vdW-DF2": 6.34}, {"member": "HfO2 (Pca2_1)", "note": "The charge in mid-gap is −2 in r²SCAN, −1 in rev-vdW-DF2.", "r²SCAN": 5.82, "rev-vdW-DF2": 6.13}, {"member": "HfSiO4 (I4_1/amd)", "r²SCAN": 6.33, "rev-vdW-DF2": 6.99}], "agreement": {"margin": 0.1, "all methods": {"on_each_member's_sign": {"agree": 6, "disagree": 0}, "on_each_pair's_order": {"agree": 8, "disagree": 0, "too_close_to_tell": 2}}, "r²SCAN against rev-vdW-DF2": {"on_each_member's_sign": {"agree": 5, "disagree": 0}, "on_each_pair's_order": {"agree": 8, "disagree": 0, "too_close_to_tell": 2}, "mean_difference": -0.34, "mean_absolute_difference_as_percent_of_the_mean_size": 5.3, "mean_absolute_difference_in_changes_between_members_as_percent_of_their_mean_size": 45.7}, "HSE06 against rev-vdW-DF2": {"on_each_member's_sign": {"agree": 2, "disagree": 0}, "on_each_pair's_order": {"agree": 1, "disagree": 0}, "mean_difference": -0.6, "mean_absolute_difference_as_percent_of_the_mean_size": 9.6, "mean_absolute_difference_in_changes_between_members_as_percent_of_their_mean_size": 30.3}}}]}